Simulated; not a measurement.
{"series": "on amorphous SiO₂ with 4.1 OH per nm²: first M(C₅H₅)(NMe₂)₃ binds at O–H and loses NMe₂ as HNMe₂; and in this step the grafted group loses NMe₂ as HNMe₂ to another O–H", "what_changes": "the central atom M", "about": "These values are gathered from the members' own records, and the series may have further members that aren't given here. A pair of members is compared in the methods that have both. The methods disagree on it if two put it in opposite orders, each by more than any stated margin, and it's otherwise too close to tell if one is within that margin. Signs are counted likewise. A percentage is null where the mean size is within the margin. Agreement between methods doesn't show that they're right.", "quantities": [{"quantity": "the barrier from the lowest earlier minimum on the surface to the saddle, in eV", "methods_and_checks": ["Plane-wave PAW DFT on slabs in the DFT code, with no zero-point terms. A learned potential proposed the structures, r²SCAN+rVV10 converged them, and any other method is a single point on those. This sort of step missed our check against measurements. Against 4 measured apparent activation energies, of silanes with silica's OH and of water with Al–CH₃, with zero-point terms added, r²SCAN+rVV10 was off by 0.27 eV on average (31% of their mean size), and too low in 2. On the same structures the error was 0.26 eV (30%) in HSE06-D3(BJ), 0.28 eV (33%) in rev-vdW-DF2, 0.48 eV (56%) in RPBE. Of 5 differences over 0.3 eV between those cases, r²SCAN+rVV10 had the right sign in 3, and was off by 0.45 eV (55%) on average. One reference was measured in supercritical CO₂, and one is our slope through two measured rates. No barrier of a metal precursor, or on a nitride, was checked. As a rough test of energies, one molecule's ligand exchanges in r²SCAN+rVV10 released this share of a whole cycle's measured heat, which includes the film's condensation: 72% for Al₂O₃. RPBE has no dispersion term, so can put a state that dispersion binds, as it does a large adsorbed molecule, far too high. The methods' agreement is therefore also counted without it."], "members": [{"member": "Hf", "note": "Its first exchange was kept to paired silanols, and so may be at another site than that exchange's own record has. It lies at whichever site of one amorphous patch its own search chose, so a difference from another member can be that of their sites.", "r²SCAN+rVV10": 0.34, "HSE06-D3(BJ)": 0.4, "rev-vdW-DF2": 0.35, "RPBE": 0.48, "ωB97M-V": 0.46}, {"member": "Zr", "note": "Its first exchange was kept to paired silanols, and so may be at another site than that exchange's own record has. It lies at whichever site of one amorphous patch its own search chose, so a difference from another member can be that of their sites.", "r²SCAN+rVV10": 0.37, "HSE06-D3(BJ)": 0.42, "rev-vdW-DF2": 0.38, "RPBE": 0.5, "ωB97M-V": 0.49}], "agreement": {"margin": 0.03, "all methods but RPBE": {"on_each_member's_sign": {"agree": 2, "disagree": 0}, "on_each_pair's_order": {"agree": 0, "disagree": 0, "too_close_to_tell": 1}}, "all methods": {"on_each_member's_sign": {"agree": 2, "disagree": 0}, "on_each_pair's_order": {"agree": 0, "disagree": 0, "too_close_to_tell": 1}}, "HSE06-D3(BJ) against r²SCAN+rVV10": {"on_each_member's_sign": {"agree": 2, "disagree": 0}, "on_each_pair's_order": {"agree": 0, "disagree": 0, "too_close_to_tell": 1}, "mean_difference": 0.055, "mean_absolute_difference_as_percent_of_the_mean_size": 15.5, "mean_absolute_difference_in_changes_between_members_as_percent_of_their_mean_size": null}, "rev-vdW-DF2 against r²SCAN+rVV10": {"on_each_member's_sign": {"agree": 2, "disagree": 0}, "on_each_pair's_order": {"agree": 0, "disagree": 0, "too_close_to_tell": 1}, "mean_difference": 0.01, "mean_absolute_difference_as_percent_of_the_mean_size": 2.8, "mean_absolute_difference_in_changes_between_members_as_percent_of_their_mean_size": null}, "ωB97M-V against r²SCAN+rVV10": {"on_each_member's_sign": {"agree": 2, "disagree": 0}, "on_each_pair's_order": {"agree": 0, "disagree": 0, "too_close_to_tell": 1}, "mean_difference": 0.12, "mean_absolute_difference_as_percent_of_the_mean_size": 33.8, "mean_absolute_difference_in_changes_between_members_as_percent_of_their_mean_size": null}, "RPBE against r²SCAN+rVV10": {"on_each_member's_sign": {"agree": 2, "disagree": 0}, "on_each_pair's_order": {"agree": 0, "disagree": 0, "too_close_to_tell": 1}, "mean_difference": 0.135, "mean_absolute_difference_as_percent_of_the_mean_size": 38.0, "mean_absolute_difference_in_changes_between_members_as_percent_of_their_mean_size": null}}}, {"quantity": "the largest rise on the whole way from the reactants to the products, any desorption included, in eV", "methods_and_checks": ["Plane-wave PAW DFT on slabs in the DFT code, with no zero-point terms. A learned potential proposed the structures, r²SCAN+rVV10 converged them, and any other method is a single point on those. This sort of step missed our check against measurements. Against 4 measured apparent activation energies, of silanes with silica's OH and of water with Al–CH₃, with zero-point terms added, r²SCAN+rVV10 was off by 0.27 eV on average (31% of their mean size), and too low in 2. On the same structures the error was 0.26 eV (30%) in HSE06-D3(BJ), 0.28 eV (33%) in rev-vdW-DF2, 0.48 eV (56%) in RPBE. Of 5 differences over 0.3 eV between those cases, r²SCAN+rVV10 had the right sign in 3, and was off by 0.45 eV (55%) on average. One reference was measured in supercritical CO₂, and one is our slope through two measured rates. No barrier of a metal precursor, or on a nitride, was checked. As a rough test of energies, one molecule's ligand exchanges in r²SCAN+rVV10 released this share of a whole cycle's measured heat, which includes the film's condensation: 72% for Al₂O₃. RPBE has no dispersion term, so can put a state that dispersion binds, as it does a large adsorbed molecule, far too high. The methods' agreement is therefore also counted without it."], "members": [{"member": "Hf", "note": "Its first exchange was kept to paired silanols, and so may be at another site than that exchange's own record has. It lies at whichever site of one amorphous patch its own search chose, so a difference from another member can be that of their sites.", "r²SCAN+rVV10": 0.6, "HSE06-D3(BJ)": 0.53, "rev-vdW-DF2": 0.5, "RPBE": 0.48, "ωB97M-V": 0.66}, {"member": "Zr", "note": "Its first exchange was kept to paired silanols, and so may be at another site than that exchange's own record has. It lies at whichever site of one amorphous patch its own search chose, so a difference from another member can be that of their sites.", "r²SCAN+rVV10": 0.59, "HSE06-D3(BJ)": 0.52, "rev-vdW-DF2": 0.5, "RPBE": 0.5, "ωB97M-V": 0.64}], "agreement": {"margin": 0.03, "all methods but RPBE": {"on_each_member's_sign": {"agree": 2, "disagree": 0}, "on_each_pair's_order": {"agree": 0, "disagree": 0, "too_close_to_tell": 1}}, "all methods": {"on_each_member's_sign": {"agree": 2, "disagree": 0}, "on_each_pair's_order": {"agree": 0, "disagree": 0, "too_close_to_tell": 1}}, "HSE06-D3(BJ) against r²SCAN+rVV10": {"on_each_member's_sign": {"agree": 2, "disagree": 0}, "on_each_pair's_order": {"agree": 0, "disagree": 0, "too_close_to_tell": 1}, "mean_difference": -0.07, "mean_absolute_difference_as_percent_of_the_mean_size": 11.8, "mean_absolute_difference_in_changes_between_members_as_percent_of_their_mean_size": null}, "rev-vdW-DF2 against r²SCAN+rVV10": {"on_each_member's_sign": {"agree": 2, "disagree": 0}, "on_each_pair's_order": {"agree": 0, "disagree": 0, "too_close_to_tell": 1}, "mean_difference": -0.095, "mean_absolute_difference_as_percent_of_the_mean_size": 16.0, "mean_absolute_difference_in_changes_between_members_as_percent_of_their_mean_size": null}, "ωB97M-V against r²SCAN+rVV10": {"on_each_member's_sign": {"agree": 2, "disagree": 0}, "on_each_pair's_order": {"agree": 0, "disagree": 0, "too_close_to_tell": 1}, "mean_difference": 0.055, "mean_absolute_difference_as_percent_of_the_mean_size": 9.2, "mean_absolute_difference_in_changes_between_members_as_percent_of_their_mean_size": null}, "RPBE against r²SCAN+rVV10": {"on_each_member's_sign": {"agree": 2, "disagree": 0}, "on_each_pair's_order": {"agree": 0, "disagree": 0, "too_close_to_tell": 1}, "mean_difference": -0.105, "mean_absolute_difference_as_percent_of_the_mean_size": 17.6, "mean_absolute_difference_in_changes_between_members_as_percent_of_their_mean_size": null}}}, {"quantity": "the reaction energy, in eV", "methods_and_checks": ["Plane-wave PAW DFT on slabs in the DFT code, with no zero-point terms. A learned potential proposed the structures, r²SCAN+rVV10 converged them, and any other method is a single point on those. This sort of step missed our check against measurements. Against 4 measured apparent activation energies, of silanes with silica's OH and of water with Al–CH₃, with zero-point terms added, r²SCAN+rVV10 was off by 0.27 eV on average (31% of their mean size), and too low in 2. On the same structures the error was 0.26 eV (30%) in HSE06-D3(BJ), 0.28 eV (33%) in rev-vdW-DF2, 0.48 eV (56%) in RPBE. Of 5 differences over 0.3 eV between those cases, r²SCAN+rVV10 had the right sign in 3, and was off by 0.45 eV (55%) on average. One reference was measured in supercritical CO₂, and one is our slope through two measured rates. No barrier of a metal precursor, or on a nitride, was checked. As a rough test of energies, one molecule's ligand exchanges in r²SCAN+rVV10 released this share of a whole cycle's measured heat, which includes the film's condensation: 72% for Al₂O₃. RPBE has no dispersion term, so can put a state that dispersion binds, as it does a large adsorbed molecule, far too high. The methods' agreement is therefore also counted without it."], "members": [{"member": "Hf", "note": "Its first exchange was kept to paired silanols, and so may be at another site than that exchange's own record has. It lies at whichever site of one amorphous patch its own search chose, so a difference from another member can be that of their sites.", "r²SCAN+rVV10": 0.09, "HSE06-D3(BJ)": 0.14, "rev-vdW-DF2": 0.14, "RPBE": -0.39, "ωB97M-V": 0.07}, {"member": "Zr", "note": "Its first exchange was kept to paired silanols, and so may be at another site than that exchange's own record has. It lies at whichever site of one amorphous patch its own search chose, so a difference from another member can be that of their sites.", "r²SCAN+rVV10": 0.08, "HSE06-D3(BJ)": 0.14, "rev-vdW-DF2": 0.14, "RPBE": -0.36, "ωB97M-V": 0.05}], "agreement": {"margin": 0.03, "all methods but RPBE": {"on_each_member's_sign": {"agree": 2, "disagree": 0}, "on_each_pair's_order": {"agree": 0, "disagree": 0, "too_close_to_tell": 1}}, "all methods": {"on_each_member's_sign": {"agree": 0, "disagree": 2}, "on_each_pair's_order": {"agree": 0, "disagree": 0, "too_close_to_tell": 1}}, "HSE06-D3(BJ) against r²SCAN+rVV10": {"on_each_member's_sign": {"agree": 2, "disagree": 0}, "on_each_pair's_order": {"agree": 0, "disagree": 0, "too_close_to_tell": 1}, "mean_difference": 0.055, "mean_absolute_difference_as_percent_of_the_mean_size": 64.7, "mean_absolute_difference_in_changes_between_members_as_percent_of_their_mean_size": null}, "rev-vdW-DF2 against r²SCAN+rVV10": {"on_each_member's_sign": {"agree": 2, "disagree": 0}, "on_each_pair's_order": {"agree": 0, "disagree": 0, "too_close_to_tell": 1}, "mean_difference": 0.055, "mean_absolute_difference_as_percent_of_the_mean_size": 64.7, "mean_absolute_difference_in_changes_between_members_as_percent_of_their_mean_size": null}, "ωB97M-V against r²SCAN+rVV10": {"on_each_member's_sign": {"agree": 2, "disagree": 0}, "on_each_pair's_order": {"agree": 0, "disagree": 0, "too_close_to_tell": 1}, "mean_difference": -0.025, "mean_absolute_difference_as_percent_of_the_mean_size": 29.4, "mean_absolute_difference_in_changes_between_members_as_percent_of_their_mean_size": null}, "RPBE against r²SCAN+rVV10": {"on_each_member's_sign": {"agree": 0, "disagree": 2}, "on_each_pair's_order": {"agree": 0, "disagree": 0, "too_close_to_tell": 1}, "mean_difference": -0.46, "mean_absolute_difference_as_percent_of_the_mean_size": 541.2, "mean_absolute_difference_in_changes_between_members_as_percent_of_their_mean_size": null}}}]}